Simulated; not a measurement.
{"formula": "Sc3AuZn", "space_group": "Cmcm", "property": "orbital make-up of the electronic states", "method": {"name": "r²SCAN, with Löwdin's projections of the states", "program": "our DFT code", "known_error": "In our tests on 61 crystals, our DFT code and VASP agreed within 0.05 eV on a centre and 1 point on a share nine times in ten, but another choice of orbitals often changes a share by 10 to 60% of itself, and typically moves a centre by 0.1 eV, or by 0.3 for an early metal's d and 0.7 for a metal's p."}, "notes": ["Our DFT code projects the states on free atoms' orbitals, made orthogonal by Löwdin's method, and our own script averages over energy, so counts and shares are approximate.", "A shell's centre is the mean energy of the middle 80% of its filled states, over all its element's atoms, and its marks are the means around their 10% and 90% points. Its count includes its share of the bonds, so a formally empty shell has one too.", "In our tests against measurement (in arXiv:1505.05245 and arXiv:2007.11150), r²SCAN put the d states of Zn and Cd 1.6 to 3.2 eV too high.", "Energies are from the Fermi level, and states are counted down to −12 eV, or −17 for Sc 3d and Zn 3d. A shell may have gaps between its marks, so its centre is a mean and needn't be a level. Weight in a distant band can pull a mark far out, and the centre too.", "Densities of states are of both spins, and are converged to about 5%, except beside narrow peaks and in dips. Those at the Fermi level are averaged over about 0.1 eV, so beside a steep edge they take in its tail.", "The rest of the states lies in shells that aren't named, such as most elements' outer s, or in no orbital, as between the atoms. Most metals' empty p shells aren't projected on, so their neighbours' counts and shares take in part of that weight.", "The d shell of Sc is wide enough to take in part of the neighbours' states, so its weight in the filled states and at the Fermi level can be too high.", "These states are calculated without spin–orbit coupling, which would split Au 5d.", "The remaining notes are on the crystal's structure and ground state.", "r²SCAN can give a metal moments that are too large, or that the real one lacks, and can choose the wrong order."], "values": {"filled_shells": {"Sc 3d": {"electrons_per_atom": 2.0, "centre_eV": -1.62, "lower_mark_eV": -5.0, "upper_mark_eV": -0.3}, "Au 5d": {"electrons_per_atom": 9.5, "centre_eV": -5.28, "lower_mark_eV": -5.6, "upper_mark_eV": -4.7}, "Zn 3d": {"electrons_per_atom": 9.9, "centre_eV": -7.39, "lower_mark_eV": -7.5, "upper_mark_eV": -7.3}}, "states_at_the_fermi_level_per_eV_per_atom": 0.56, "mean_states_per_eV_per_atom_in_ranges_from_the_fermi_level": {"−1.5 to 0 eV": 0.72, "−0.3 to 0 eV": 0.53, "0 to 0.3 eV": 0.61, "0 to 1.5 eV": 1.11}, "shares_at_the_fermi_level_percent": {"Sc 3d": 72, "Au 5d": 3, "the rest": 24}, "states_at_the_fermi_level_per_eV_per_atom_of_its_element": {"Sc 3d": 0.67, "Au 5d": 0.097, "Zn 3d": 0.009}}, "structure": {"cell": {"a": 4.766, "b": 17.737, "c": 4.762}, "sites": [["Sc", "4c", 0, 0.0614, 0.25], ["Sc", "4c", 0, 0.2498, 0.25], ["Sc", "4c", 0, 0.4376, 0.25], ["Au", "4c", 0, 0.6556, 0.25], ["Zn", "4c", 0, 0.8486, 0.25]], "relaxed_in": "r²SCAN", "starting_structure": "a calculated one from the Alexandria database"}, "ground_state": {"method": "r²SCAN", "program": "our DFT code", "energy_above_hull_meV_per_atom": 85, "magnetic_order": "antiferromagnetic"}, "notes_on_the_results": {"notes": ["Within 1.5 eV of the Fermi level the density of states, per eV and atom and averaged over about 0.1 eV, is highest (1.59) at +1.30 eV. Within 1.5 eV of the Fermi level it is lowest (0.48) at −0.10 eV."]}, "run_times": {"this_property": ["Our DFT code, r²SCAN single point with density of states (20 atoms, 192 k-points, 784-point k-mesh for the density of states, spin-polarised): 3.2 min on 16 vCPUs (AMD EPYC)."]}}